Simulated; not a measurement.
{"formula": "K2NaLaBr6", "space_group": "P2_1/c", "property": "spin–orbit splittings at the band edges", "method": {"name": "r²SCAN with spin–orbit coupling", "program": "dft", "known_error": "In our tests on 11 semiconductors with no atom heavier than tellurium, r²SCAN's split-off energies were typically 5% under the measured ones (in Carrier and Wei, arXiv:cond-mat/0403409), while its gaps are usually too narrow, and its spin splittings have had only one test against measurement (Sakano et al., arXiv:1205.3005)."}, "notes": ["The bands, and so the gap, were made self-consistent with spin–orbit coupling, with no atom moved.", "The crystal has an inversion, which with time reversal keeps every level twofold, so no band's spins are split.", "Coordinates of k are in the reciprocal axes of the conventional cell.", "The remaining notes are on the crystal's structure and ground state.", "The gap of a halide in r²SCAN+rVV10 is typically 25 to 35% too narrow, by our tests."], "caution": "Some of these results are doubtful; see the notes after them.", "values": {"r²SCAN_gap_without_the_coupling_eV": 4.59, "r²SCAN_gap_with_the_coupling_eV": 4.39, "valence_top_at": "Γ", "conduction_bottom_at": "zone-boundary point k = (0.5, 0, 0)", "valence_spin_splitting_meV": 0, "valence_spin_splitting_coefficient_α_eV_Å": 0, "conduction_spin_splitting_meV": 0, "conduction_spin_splitting_coefficient_α_eV_Å": 0}, "structure": {"cell": {"a": 7.494, "b": 8.16, "c": 13.121, "beta": 123.16}, "sites": [["K", "4e", 0.2098, 0.0907, 0.7459], ["Na", "2a", 0, 0, 0], ["La", "2d", 0.5, 0, 0.5], ["Br", "4e", 0.1213, 0.1888, 0.4408], ["Br", "4e", 0.2586, 0.6925, 0.4385], ["Br", "4e", 0.3721, 0.0375, 0.2468]], "relaxed_in": "r²SCAN+rVV10", "starting_structure": "a calculated one from the Alexandria database"}, "ground_state": {"method": "r²SCAN+rVV10", "program": "dft", "energy_above_hull_meV_per_atom": 43, "magnetic_order": "none"}, "notes_on_the_results": {"notes": ["Without the coupling, the valence edge at Γ has three levels within 84 meV. With it, the second pair of levels there lies 67 meV lower than the first, and the third 150 meV lower. The closest fit to one threefold level has a split-off energy of 101 meV. That doesn't count as a value, since without the coupling another level lies only 40 meV beyond them, and may be among those pairs.", "Without the coupling, the conduction edge isn't a threefold level that lies clear of the other bands, so it gets no split-off energy."]}, "run_times": {"this_property": ["r²SCAN single point (20 atoms, 18 k-points): 10 s on 4 vCPUs (Intel Xeon).", "r²SCAN single point (20 atoms, 60 k-points): 11 s on 16 vCPUs (Intel Xeon).", "r²SCAN single point with band energies, 2 runs (20 atoms, 18 k-points): 15 s (bands at 30 k-points) and 36 s (bands at 69 k-points) on 16 vCPUs (Intel Xeon).", "r²SCAN+SOC single point with band energies (20 atoms, 18 k-points, with a search for the band edges over many further k-points): 40 s on 16 vCPUs (Intel Xeon).", "Together these used 28 vCPU-minutes."]}}